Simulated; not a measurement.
{"formula": "Mn2FeAl", "space_group": "Pmm2", "property": "magnetic ground state among collinear orders", "method": {"name": "r²SCAN", "program": "dft", "known_error": "On metals of V to Ni other than oxides and halides in our tests, it told rightly whether a magnet has a net moment or is an antiferromagnet in 82 of 96, made strong magnets' net moments 14% too large on average, and gave moments to 13 of 22 that have no magnetic order. Its competing phases and elements may have used any of our builds. Put on one zero, their energies agreed within 0.13 meV per atom in nine of ten, but about one magnetic run in fifty ended in another state."}, "notes": ["The moments are spins alone, and a site's is that within a sphere whose radius is about 0.4 of its atom's shortest bond.", "A label such as Mn1 counts that element's sites, in the structure's order.", "r²SCAN puts the magnetic metals Cr, Fe and Co too low in energy beside many of their compounds, so one that has been made can seem unstable, most of all where that element is among its competing phases.", "Plain r²SCAN's moments in the antiferromagnetic metals that we tested were about right where the measured ones are large, but 1 to 2 μB too high where those are about 2 μB or less. Plain r²SCAN also gives moments, small or large, to many metals that have no magnetic order.", "r²SCAN's large moments on Mn made several metals' volumes over 5% too large in our tests."], "caution": "Some of these results are doubtful; see the notes after them.", "values": {"magnetic_order": "antiferromagnetic", "kind_of_order_is_decided_in_this_method": true, "net_moment_μB_per_formula_unit": 0.0, "site_moments_μB": {"Mn1": [3.45, -3.45], "Mn2": [3.3, -3.3], "Fe": [2.51, -2.51], "Al": [0.1, -0.1]}, "list_of_orders": [{"order": "the ground state's order (spins opposed in all of the Mn1–Mn2 pairs at 2.58 Å, none of the Fe–Mn2 pairs at 2.62 Å and half of the Fe–Mn1 pairs at 2.77 Å)", "energy_meV_per_magnetic_atom": -188}, {"order": "spins opposed in all of the Mn1–Mn2 pairs at 2.58 Å, none of the Fe–Mn2 pairs at 2.62 Å and all of the Fe–Mn1 pairs at 2.77 Å", "energy_meV_per_magnetic_atom": -109}, {"order": "spins opposed in all of the Mn1–Mn2 pairs at 2.58 Å, all of the Fe–Mn2 pairs at 2.62 Å and none of the Fe–Mn1 pairs at 2.77 Å (1.7 μB on Fe)", "energy_meV_per_magnetic_atom": -67}, {"order": "parallel spins", "energy_meV_per_magnetic_atom": 0}, {"order": "Fe opposed to Mn (spins opposed in none of the Mn1–Mn2 pairs at 2.58 Å, all of the Fe–Mn2 pairs at 2.62 Å and all of the Fe–Mn1 pairs at 2.77 Å)", "energy_meV_per_magnetic_atom": 98}]}, "structure": {"cell": {"a": 2.898, "b": 3.309, "c": 5.533}, "sites": [["Mn", "1a", 0, 0, 0], ["Mn", "1d", 0.5, 0.5, 0.2423], ["Fe", "1a", 0, 0, 0.5], ["Al", "1d", 0.5, 0.5, 0.7217]], "relaxed_in": "r²SCAN", "starting_structure": "a calculated one from the Alexandria database"}, "ground_state": {"method": "r²SCAN", "program": "dft", "energy_above_hull_meV_per_atom": 42}, "notes_on_the_results": {"notes": ["By their coarse meshes of k-points, the list's energies can be several meV off.", "Spins are opposed in all of the Mn1–Mn2 pairs at 2.58 Å and in none of the Fe–Mn2 pairs at 2.62 Å. The spins form (001) layers 1.3 to 2.8 Å apart, three up and three down.", "This is the lowest state found from 32 collinear starts. The list's distances and energies, per Mn or Fe atom, are from rougher runs with fewer k-points, on one structure close to the final one. With the two compared states relaxed and with the full k-points, this state lies 135 meV per Mn or Fe atom below parallel spins. The list leaves out further states, from −2.0 up."]}}